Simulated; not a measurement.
{"formula": "LaNb4O6", "space_group": "P4/mmm", "property": "optical response and colour of a metal", "method": {"name": "r²SCAN", "program": "dft", "known_error": "In our tests on 21 metals, its reflectance near 633 nm missed the measured one by 4 percentage points in the median, but by 19 to 28 in copper, TiN and AuAl₂, and in an earlier test by 38 in VN."}, "notes": ["The spectrum is that of independent particles, without local fields or spin–orbit coupling. The free electrons' damping isn't calculated, but taken as 0.1 eV. The transitions between bands are smeared by 0.1 eV, and their lifetimes, which would smooth peaks and dips, are left out.", "A reflectance is a flat surface's at normal incidence, and the colour is that of its mirror reflection in daylight. They and ε are means over polarisations. The film is free-standing and has that mean ε, and the sunlight is AM1.5G. The sphere is far smaller than the wavelength, and a value for a range is a mean over photon energy. The dip is the lowest clear local minimum from 390 to 750 nm, and its place is only rough.", "The lowest plasmon is taken as the first energy at which ε₁ rises through zero with an ε₂ under 2, or under 5 if that zero is sharp. The strongest peak of energy loss can lie far higher. Over 8 eV ε₁ often grazes zero, so the plasmon can be many eV wide, and another zero could have counted. Its energy hasn't been tested against measurement."], "values": {"unscreened_plasma_energy_of_free_electrons_eV": 3.26, "least_unscreened_plasma_energy_over_polarisations_eV": 2.03, "polarisation_of_plasmon_and_onset": "across c", "lowest_plasmon_eV": 13.13, "interband_onset_eV": null, "reflectance_percent": {"450 nm": 36, "550 nm": 44, "633 nm": 45, "650 nm": 42}, "permittivity_at_633_nm": {"ε1": 5.4, "ε2": 15}, "dip_in_reflectance": {"wavelength_nm": 400, "reflectance_percent": 31}, "interband_ε2": {"0.5 eV": 9.2, "0.75 eV": 24, "1 eV": 21, "1.25 eV": 17, "1.5 eV": 12, "2 eV": 16, "3 eV": 7.1, "5 eV": 5.8}, "colour_CIELAB": {"L*": 72, "a*": 1, "b*": 11, "C*": 11}, "sunlight_absorbed_by_an_opaque_piece_percent": 55, "daylight_through_a_10_nm_film_percent": 41, "width_of_hyperbolic_range_eV": 0.0, "absorption_of_a_small_sphere_in_water_um2_per_um3": {"400 to 700 nm": 20, "700 to 1350 nm": 7.5}, "mean_interband_ε2_from_800_to_2500_nm": 17}, "structure": {"cell": {"a": 4.191, "c": 7.961}, "sites": [["La", "1a", 0, 0, 0], ["Nb", "2e", 0, 0.5, 0.5], ["Nb", "2h", 0.5, 0.5, 0.2558], ["O", "1b", 0, 0, 0.5], ["O", "1c", 0.5, 0.5, 0], ["O", "4i", 0, 0.5, 0.2278]], "relaxed_in": "r²SCAN", "starting_structure": "a calculated one, made by putting other elements into a structure from the Materials Project or the Crystallography Open Database and relaxing it with the learned potential PET-OMat"}, "ground_state": {"method": "r²SCAN", "program": "dft", "energy_above_hull_meV_per_atom": 81, "magnetic_order": "none"}, "notes_on_the_results": {"notes": ["The free electrons' plasma energy is 3.26 eV (3.7 across c and 2.0 along c). The plasmon is given for light polarised across c, where the crystal conducts best. That polarisation's ε₁ first rises through zero at 0.64 eV, but with an ε₂ of 19 that is too damped to count as a plasmon. The lowest zero that is sharp, or has little loss, is the plasmon at 13.13 eV.", "Up to 8 eV, the mean ε₂ of the transitions between bands has local peaks of 25 at 0.8 eV and 16 at 2.0 eV. For light polarised across c, the ε₂ of the transitions between bands is already over 1 at 0.3 eV, the lowest energy that is looked at, so no onset is given. A clear window, in which it stays under 1 just above the plasmon, is looked for only where the plasmon lies under 5 eV.", "At 633 nm, by axis, ε is 2.9 + 19i across c and 11 + 7.9i along c. Depending on the polarisation, it reflects 50% across c and 35% along c, a contrast of 16 points by the unrounded values.", "Between 0.5 and 5 eV, a small sphere of it in water absorbs with its most prominent peak at 4.08 eV, where its cross-section for each volume is 43 μm² per μm³ and ε is 1.0 + 4.4i for the polarisation that absorbs most. The sphere's plasmon needs ε₁ near −3.5 and a small ε₂.", "From 1.11 eV to 1.71 eV, ε₁ is negative for one polarisation and positive for another, and that is the widest of several such stretches. But to count as hyperbolic it has to be larger in size than ε₂ in both, and no such range is 0.05 eV wide. Within that stretch it comes nearest at 1.48 eV, where ε is −4.5 + 16i across c and 8.8 + 4.2i along c.", "Correlation, which makes the electrons of a narrow d band heavier, is left out, so the real plasma energies are probably lower. r²SCAN misplaces the f levels of La, so the transitions from or to them are unreliable."]}, "run_times": {"this_property": ["r²SCAN single point with independent-particle optics (11 atoms, 432 k-points, 77 empty bands): 30 min on 4 vCPUs (AMD EPYC)."]}}